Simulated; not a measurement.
{"formula": "Rb2U3SnS8", "space_group": "R3m", "property": "magnetic ground state among collinear orders", "method": {"name": "r²SCAN+rVV10", "program": "dft", "known_error": "On compounds of Ce, Yb and the actinides in our tests, it told rightly whether a magnet has a net moment or is an antiferromagnet in 29 of 41, and gave moments to 30 of 43 that have no magnetic order. Its competing phases and elements may have used any of our builds. Put on one zero, their energies agreed within 0.13 meV per atom in nine of ten, but about one magnetic run in fifty ended in another state."}, "notes": ["The moments are spins alone, and a site's is that within a sphere whose radius is about 0.4 of its atom's shortest bond.", "A label such as S1 counts that element's sites, in the structure's order.", "The values with spin–orbit coupling rest on a further run, with no atom moved and the spins started along c. All the others leave it out. A small change in an actinide's spin doesn't show that the coupling matters little.", "A partly filled 5f shell has several states in r²SCAN, and a calculation can end in one that is up to 0.1 eV per atom above the lowest, with another gap and another ranking of the magnetic orders.", "The moments on uranium are the spins alone, without the orbital moment, which opposes the spin and is usually as large or larger. The real moments on uranium, and their order, may be quite different, or they may vanish.", "r²SCAN puts the filled 5f levels of uranium too high and the empty ones too low, so the real gap may be much wider than r²SCAN's.", "The ground state's two gaps alone don't show whether spin–orbit coupling has inverted the bands."], "caution": "Some of these results are doubtful; see the notes after them.", "values": {"magnetic_order": "ferromagnetic", "kind_of_order_is_decided_in_this_method": false, "net_moment_μB_per_formula_unit": 6.0, "magnetisation_T": 0.15, "site_moments_μB": {"U": 1.89, "S1": -0.07, "S2": -0.06, "S3": -0.05, "S4": -0.07}, "with_spin_orbit": {"sizes_of_spin_moments_μB": {"U": 1.76}, "net_spin_moment_μB_per_formula_unit": 5.66}, "without_it_on_the_same_k_points": {"sizes_of_spin_moments_μB": {"U": 1.89}, "net_spin_moment_μB_per_formula_unit": 6.0}}, "structure": {"cell": {"a": 8.094, "c": 23.879}, "sites": [["Rb", "3a", 0, 0, 0], ["Rb", "3a", 0, 0, 0.3605], ["U", "9b", 0.1645, 0.8355, 0.1959], ["Sn", "3a", 0, 0, 0.7542], ["S", "3a", 0, 0, 0.1349], ["S", "3a", 0, 0, 0.5855], ["S", "9b", 0.1637, 0.8363, 0.4662], ["S", "9b", 0.181, 0.819, 0.9212]], "relaxed_in": "r²SCAN+rVV10", "starting_structure": "a calculated one from the Alexandria database"}, "ground_state": {"method": "r²SCAN+rVV10", "program": "dft", "energy_above_hull_meV_per_atom": 83}, "notes_on_the_results": {"notes": ["By their coarse meshes of k-points, the list's energies can be several meV off.", "The magnetic order is undecided, since the lowest states are too close to rank with confidence. One of them has opposed spins and no net moment, and the values are for another.", "This is the lowest state found from seven collinear starts. The list's distances and energies, per U, are from rougher runs with fewer k-points, on the structure relaxed from parallel spins. With the full k-points, and relaxed only where that promised a gain, the best other state lies within 0.1 meV per U of it. The list leaves out further states, from +60 up."]}}